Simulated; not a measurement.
{"series": "RuH2(PF3)* → RuH2* + PF3*, on the clean faces of conductors", "what_changes": "the face", "about": "These values are gathered from the members' own records, and the series may have further members that aren't given here. A pair of members is compared in the methods that have both. The methods disagree on it if two put it in opposite orders, each by more than any stated margin, and it's otherwise too close to tell if one is within that margin. Signs are counted likewise. A percentage is null where the mean size is within the margin. Agreement between methods doesn't show that they're right.", "quantities": [{"quantity": "the reaction's energy, in eV"}, {"quantity": "the barrier, as the rise from the reactants to the highest of them, the top and the products, in eV", "methods_and_checks": ["Plane-wave PAW DFT. rev-vdW-DF2 made the structures and vibrations, from starts that learned potentials proposed, and r²SCAN+rVV10, optB88-vdW and RPBE are single points on those structures. optB88-vdW is close kin to rev-vdW-DF2, so their agreement shows little, and RPBE has no dispersion, so it binds large fragments too weakly. A star marks what is adsorbed. Each fragment is alone in its cell on a clean face, where a film that grows is crowded and rough. Energies are electronic, with no zero-point energy unless they say so. Against 15 barriers of small molecules on Ru, Rh, Ir and NiAl, derived from measurements (three are those of functionals that match molecular beams, one of them RPBE), the mean absolute error was 0.41 eV (46% of the mean size) in rev-vdW-DF2, 0.50 (55%) in r²SCAN+rVV10, 0.35 (39%) in optB88-vdW and 0.16 (18%) in RPBE. On average rev-vdW-DF2 put the 7 from the gas 0.56 eV (77%) too low, the 5 splittings on the surface 0.29 eV (31%) too low and the 3 recombinations 0.28 eV (22%) too high. In rev-vdW-DF2, 29 differences between them of over 0.2 eV (0.87 on average) were 58% off, and 86% had the right sign. So rev-vdW-DF2 missed our pass mark (0.2 eV and 25%, with differences under 50% off and 85% right in sign). RPBE met it. Trends between faces are barely tested. No measured case had a halogen, a precursor or a large ligand, or was on Mo or a silicide. In all 26 whole reactions that were checked against tabulated enthalpies (of metal halides, carbonyls and RuO₄), all four methods put the way from the gaseous precursor to the film too far uphill, by a mean 1.6 to 1.9 eV a molecule (47% to 57% of the mean size). Their spread doesn't show this error, and how it's shared among the steps is unknown."], "members": [{"member": "CsCl-type RuSi(110)", "note": "In DFT a rough band between a minimum of the reactants and one of the products showed no saddle above both, so the top is the highest minimum on it.", "r²SCAN+rVV10": 0.63, "optB88-vdW": 0.6, "RPBE": 0.78}, {"member": "Ru(0001)", "note": "The Ru–F distance is already 2.41 Å in the minimum before this saddle, which is past what counts as a bond. ", "r²SCAN+rVV10": 0.08, "optB88-vdW": 0.12, "RPBE": 0.32}, {"member": "RuAl(100)", "rev-vdW-DF2": 1.72, "r²SCAN+rVV10": 1.94, "optB88-vdW": 1.64, "RPBE": 1.72}, {"member": "RuAl(110)", "note": "RuH2(PF3)* has a ligand that touches its Ru only by another atom than the usual P, which is 3.53 Å away. RuH2* has a moment, but r²SCAN+rVV10 would make the whole slab a magnet. So that method ran without spin, and its energy includes rev-vdW-DF2's change with spin, of -0.00 eV. On a rigid slab the saddle has no imaginary mode, so its lowest one is left out of the rates. The top has a moment, but r²SCAN+rVV10 would make the whole slab a magnet. So that method ran without spin, and its energy includes rev-vdW-DF2's change with spin, of -0.01 eV.", "rev-vdW-DF2": 0.12, "r²SCAN+rVV10": 0.19, "optB88-vdW": 0.12, "RPBE": 0.06}]}]}